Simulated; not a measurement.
{"formula": "KIn2CrF6", "space_group": "Pnnm", "property": "magnetic ground state among collinear orders", "method": {"name": "r²SCAN+U (U = 1 eV on Cr)", "program": "dft", "known_error": "On oxides and halides with a U in our tests, it told rightly whether a magnet has a net moment or is an antiferromagnet in 158 of 184, missed measured ordered moments by 0.3 μB on average, and gave an order to 10 of 11 that really have none. Its competing phases and elements may have used any of our builds. Put on one zero, their energies agreed within 0.13 meV per atom in nine of ten, but about one magnetic run in fifty ended in another state."}, "notes": ["The moments are spins alone, and a site's is that within a sphere whose radius is about 0.4 of its atom's shortest bond.", "In our tests on five chlorides and bromides, the gap in r²SCAN with a U was up to 1.5 eV too narrow. We have tested no fluoride, whose gap may be several eV too narrow."], "caution": "Some of these results are doubtful; see the notes after them.", "values": {"magnetic_order": "ferromagnetic", "kind_of_order_is_decided_in_this_method": false, "net_moment_μB_per_formula_unit": 3.0, "magnetisation_T": 0.2, "site_moments_μB": {"Cr": 2.42}, "list_of_orders": [{"order": "spins opposed in all of the Cr–Cr pairs at 5.78 Å, half at 6.32 Å and none at 6.92 Å", "energy_meV_per_magnetic_atom": -0.1}, {"order": "spins opposed in all of the Cr–Cr pairs at 5.78 Å, half at 6.32 Å and all at 6.92 Å", "energy_meV_per_magnetic_atom": -0.1}, {"order": "parallel spins", "energy_meV_per_magnetic_atom": 0}, {"order": "spins opposed in none of the Cr–Cr pairs at 5.78 Å, half at 6.32 Å and none at 6.92 Å", "energy_meV_per_magnetic_atom": 0.0}]}, "structure": {"cell": {"a": 6.921, "b": 8.854, "c": 5.784}, "sites": [["K", "2a", 0, 0, 0], ["In", "4g", 0.4313, 0.2348, 0], ["Cr", "2c", 0, 0.5, 0], ["F", "4g", 0.0827, 0.2925, 0], ["F", "8h", 0.1821, 0.5447, 0.2423]], "relaxed_in": "r²SCAN+U (U = 1 eV on Cr)", "starting_structure": "a calculated one from the Alexandria database"}, "ground_state": {"method": "r²SCAN+U", "program": "dft", "energy_above_hull_meV_per_atom": 36}, "notes_on_the_results": {"notes": ["By their coarse meshes of k-points, the list's energies can be several meV off.", "The lowest orders that were compared lie within 1 meV per magnetic atom of each other, so in this method the crystal would order only below about 10 K, if at all, unless other pairs of spins couple more strongly.", "The crystal's relaxation began in space group P2_1/c with 20 atoms in the primitive cell, and ended within 0.03 Å of the higher symmetry of space group Pnnm.", "The magnetic order is undecided, since the lowest states are too close to rank with confidence. One of them has opposed spins and no net moment, and the values are for another.", "This is the lowest state found from seven collinear starts. The list's distances and energies, per Cr, are from rougher runs with fewer k-points, on the structure relaxed from parallel spins. With the two compared states relaxed and with the full k-points, the best other state lies within 0.1 meV per Cr of it. In the rougher runs, an opposed order at 0.0 meV per Cr has a gap in r²SCAN+U that is 0.29 eV wider than parallel spins'. The list leaves out further states, from 0.0 up."]}}